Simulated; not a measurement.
{"formula": "Zr10Ge7", "space_group": "P-31m", "property": "optical response and colour of a metal", "method": {"name": "r²SCAN", "program": "dft", "known_error": "In our tests on 21 metals, its reflectance near 633 nm missed the measured one by 4 percentage points in the median, but by 19 to 28 in copper, TiN and AuAl₂, and in an earlier test by 38 in VN."}, "notes": ["The spectrum is that of independent particles, without local fields or spin–orbit coupling. The free electrons' damping isn't calculated, but taken as 0.1 eV. The transitions between bands are smeared by 0.1 eV, and their lifetimes, which would smooth peaks and dips, are left out.", "A reflectance is a flat surface's at normal incidence, and the colour is that of its mirror reflection in daylight. They and ε are means over polarisations. The film is free-standing and has that mean ε, and the sunlight is AM1.5G. The sphere is far smaller than the wavelength, and a value for a range is a mean over photon energy.", "The lowest plasmon is taken as the first energy at which ε₁ rises through zero with an ε₂ under 2, or under 5 if that zero is sharp. The strongest peak of energy loss can lie far higher. Over 8 eV ε₁ often grazes zero, so the plasmon can be many eV wide, and another zero could have counted. Its energy hasn't been tested against measurement."], "structure": {"cell": {"a": 8.195, "c": 5.718}, "sites": [["Zr", "2c", "1/3", "2/3", 0], ["Zr", "2d", "1/3", "2/3", 0.5], ["Zr", "6k", 0.2638, 0, 0.2598], ["Ge", "1a", 0, 0, 0], ["Ge", "6k", 0.3886, 0, 0.7521]], "relaxed_in": "r²SCAN", "starting_structure": "a guess, made by putting other elements into another crystal's structure, and relaxing or resizing it with learned potentials"}, "values": {"unscreened_plasma_energy_of_free_electrons_eV": 2.47, "least_unscreened_plasma_energy_over_polarisations_eV": 1.77, "polarisation_of_plasmon_and_onset": "along c", "lowest_plasmon_eV": 17.78, "interband_onset_eV": null, "reflectance_percent": {"450 nm": 45, "550 nm": 46, "633 nm": 47, "650 nm": 48}, "permittivity_at_633_nm": {"ε1": 5.0, "ε2": 17}, "interband_ε2": {"0.5 eV": 70, "0.75 eV": 28, "1 eV": 24, "1.25 eV": 22, "1.5 eV": 19, "2 eV": 17, "3 eV": 13, "5 eV": 13}, "colour_CIELAB": {"L*": 74, "a*": 0, "b*": 1, "C*": 1}, "sunlight_absorbed_by_an_opaque_piece_percent": 49, "daylight_through_a_10_nm_film_percent": 27, "width_of_hyperbolic_range_eV": 0.0, "absorption_of_a_small_sphere_in_water_um2_per_um3": {"400 to 700 nm": 13, "700 to 1350 nm": 5.8}, "mean_interband_ε2_from_800_to_2500_nm": 28}, "ground_state": {"method": "r²SCAN", "program": "dft", "energy_above_hull_meV_per_atom": 19, "magnetic_order": "none"}, "notes_on_the_results": {"notes": ["The free electrons' plasma energy is 2.47 eV (1.8 across c and 3.5 along c). The plasmon is given for light polarised along c, where the crystal conducts best. That polarisation's ε₁ first rises through zero at 1.21 eV, but with an ε₂ of 19 that is too damped to count as a plasmon. The lowest zero that is sharp, or has little loss, is the plasmon at 17.78 eV.", "Up to 8 eV, the mean ε₂ of the transitions between bands has a local peak of 14 at 5.2 eV. For light polarised along c, the ε₂ of the transitions between bands is already over 1 at 0.3 eV, the lowest energy that is looked at, so no onset is given. A clear window, in which it stays under 1 just above the plasmon, is looked for only where the plasmon lies under 5 eV.", "At 633 nm, depending on the polarisation, it reflects 46% across c and 50% along c, a contrast of 3 points by the unrounded values.", "The absorption of a small sphere of it in water has no strong, clear peak between 0.5 and 5 eV, but rises to 33 μm² per μm³ by 5 eV. The sphere's plasmon needs ε₁ near −3.5 and a small ε₂.", "From 0.73 eV to 1.20 eV, ε₁ is negative for one polarisation and positive for another, and that is the widest of several such stretches. But to count as hyperbolic it has to be larger in size than ε₂ in both, and no such range is 0.05 eV wide. Within that stretch it comes nearest at 1.04 eV, where ε is 7.3 + 26i across c and −6.0 + 21i along c."]}, "run_times": {"this_property": ["r²SCAN single point with independent-particle optics (17 atoms, 162 k-points, 146 empty bands): 50 min on 4 vCPUs (AMD EPYC)."]}}